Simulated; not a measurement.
{"formula": "C14H18CuN4O14", "space_group": "P-1", "property": "refractive index and optical absorption", "method": {"name": "r²SCAN+rVV10 by independent particles, moved to HSE06's gap, without excitons, local fields, phonons or spin–orbit coupling", "program": "dft", "known_error": "We have no test on magnets, and in our tests on 54 other crystals with direct gaps over 1.2 eV, it missed the refractive index measured below the gap by 3% on average."}, "notes": ["The onsets share the error of HSE06's gap. In our tests on nine magnetic oxides of copper, HSE06's gap was always wider than the measured one, by 1.4 eV on average.", "Coordinates of k are in the reciprocal axes of the conventional cell.", "The remaining notes are on the crystal's structure and ground state.", "Without a U, the gap in r²SCAN+rVV10 of a compound with moments on an open d shell can be several times too narrow.", "r²SCAN+rVV10 can choose the wrong magnetic order, or give one to a crystal that really has none."], "caution": "Some of these results are doubtful; see the notes after them.", "values": {"refractive_index_at_long_wavelengths": 1.63, "electronic_permittivity": 2.65, "refractive_index_at_589_nm": 1.65, "refractive_index_at_589_nm_by_polarisation": {"at 44° from a": 1.49, "at 43° from b": 1.68, "at 27° from c": 1.77}, "birefringence_at_long_wavelengths": 0.263, "birefringence_at_589_nm": 0.28, "abbe_number": 48, "onset_of_direct_absorption_at_1_per_μm_eV": 5.44, "onset_above_band_gap_eV": 1.06, "onset_of_direct_absorption_at_10_per_μm_eV": 6.53, "direct_absorption_at_589_nm_per_μm": 0, "efficiency_of_an_ideal_solar_cell_0.5_μm_thick_by_direct_absorption_percent": 0.0}, "structure": {"cell": {"a": 7.394, "b": 6.662, "c": 9.963, "alpha": 87.7, "beta": 76.82, "gamma": 78.16}, "sites": [["N", "2i", 0.1274, 0.0202, 0.804], ["N", "2i", 0.3713, 0.3341, 0.2216], ["H", "2i", 0.0752, 0.4662, 0.8854], ["H", "2i", 0.0675, 0.7624, 0.7286], ["H", "2i", 0.2302, 0.2073, 0.0696], ["H", "2i", 0.1661, 0.5454, 0.4032], ["H", "2i", 0.315, 0.3779, 0.8916], ["H", "2i", 0.262, 0.7708, 0.1524], ["H", "2i", 0.3498, 0.3718, 0.6254], ["H", "2i", 0.3545, 0.1402, 0.4313], ["H", "2i", 0.3623, 0.7584, -0.0034], ["Cu", "1a", 0, 0, 0], ["C", "2i", 0.1821, 0.3287, 0.8941], ["C", "2i", 0.1321, 0.8946, 0.7012], ["C", "2i", 0.2026, 0.1888, 0.7761], ["C", "2i", 0.211, 0.9356, 0.565], ["C", "2i", 0.2137, 0.8027, 0.4482], ["C", "2i", 0.2881, 0.2365, 0.643], ["C", "2i", 0.2904, 0.1095, 0.5366], ["O", "2i", 0.1212, 0.2325, 0.0223], ["O", "2i", 0.1494, 0.6342, 0.4865], ["O", "2i", 0.1981, 0.3906, 0.2762], ["O", "2i", 0.245, 0.7437, 0.0611], ["O", "2i", 0.2708, 0.8501, 0.3284], ["O", "2i", 0.4172, 0.2131, 0.1183], ["O", "2i", 0.5049, 0.6105, 0.7332]], "relaxed_in": "r²SCAN+rVV10", "starting_structure": "a measured one from the Crystallography Open Database"}, "ground_state": {"method": "r²SCAN+rVV10", "program": "dft", "energy_above_hull_meV_per_atom": 332, "magnetic_order": "ferromagnetic", "kind_of_order_is_decided_in_this_method": false}, "notes_on_the_results": {"notes": ["Every transition is moved up by 2.82 eV, which makes the least direct gap 4.38 eV, as in HSE06. That is also its band gap.", "The transition across r²SCAN+rVV10's least direct gap, at the zone-boundary point k = (0.5, 0, 0.5), is forbidden or nearly so: its Kane energy 2|p|²/m is under 0.01 eV. The first transition at that point whose mean Kane energy is 1 eV or more lies 2.82 eV higher.", "Direct absorption that is under 1 per μm, but can still matter in a thick piece, begins at the least direct gap of 4.38 eV.", "Some polarisation reaches 1 per μm at 5.40 eV, and each has done so by 5.98 eV. But they don't all reach it at once until 6.53 eV.", "Up to 11 eV, the mean ε₂, smoothed by 0.1 eV, has peaks of 2.9 at 7.0 eV, 3.1 at 7.8 eV, 4.5 at 8.6 eV and 1.2 at 10.7 eV.", "The shift exceeds the gap that it corrects, so the strength of the absorption near the edge is uncertain. Where that absorption is strong, the index is uncertain too, even at long wavelengths. In a magnet one shift for all transitions is crude, and those within an ion's own shell, which colour many such crystals, are missing. Local fields, which are strong in a molecule or a molecular ion, would lower the index most along its bonds, and can halve the birefringence, though they hardly changed a carbonate's.", "The remaining notes are on the crystal's structure and ground state.", "The crystal's relaxation moved far from the starting structure.", "Its volume ends 10% smaller and its cell's b ends 10% shorter than in the measured structure from which it began. The calculation leaves out thermal and zero-point expansion.", "The magnetic order is undecided, since the lowest states are too close to rank with confidence."]}, "run_times": {"this_property": ["HSE06 single point with band energies (51 atoms, 18 k-points, bands at 6 k-points, spin-polarised): 84 s on 16 vCPUs (Intel Xeon).", "r²SCAN+rVV10 single point with independent-particle optics (51 atoms, 100 k-points, 50-point k-mesh for the optics, 217 bands, k·p interpolation between the k-points, spin-polarised): 79 s on 16 vCPUs (AMD EPYC).", "r²SCAN+rVV10 single point with independent-particle optics (51 atoms, 100 k-points, 1 k-point for the optics, 65 empty bands, spin-polarised): 85 s on 16 vCPUs (AMD EPYC).", "Together these used 66 vCPU-minutes."]}}